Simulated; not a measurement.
{"formula": "Cu2HgSiS4", "space_group": "Pmn2_1", "property": "point defect", "of": {"defect": "P on Si's site"}, "method": {"name": "HSE06 supercell at one k-point, with the atoms held where r²SCAN left them after a search in PBEsol, and corrected for its size", "program": "VASP 6.6.1, with our DFT code for the band gap and the permittivities, and pydefect 0.10.1 for the correction", "known_error": "Twenty donors' levels were 0.13 eV from measured ones on average, but the eight deeper than 0.1 eV were 0.3 off and the worst 1.2."}, "notes": ["Charges from +1 to −3 were calculated, in a supercell of 64 atoms whose images lie 11.8 Å apart. There, at one mean-value k-point, away from Γ, VASP relaxed 16 defect structures with PBEsol, and then, with r²SCAN, the best at each charge that the defect held. A relaxation stops, often at its first step in the second functional, once it is predicted to gain under 4 meV more in the first or 8 meV in the second, and that gain is counted. One that runs out of steps may have up to 50 meV left. The size correction (after Kumagai and Oba) uses a static permittivity of 10.2 to 15.0 by axis.", "VASP then ran HSE06 on three of the defect's structures and on the perfect cell, with the atoms held. Those are the states that were stable in r²SCAN or might become so, and the hybrid hasn't tested any other charge. The valence-band top is the perfect cell's highest level, moved by r²SCAN's step from its k-point to the true top, and the gap of 1.6 eV is HSE06's by our DFT code. These values leave out spin–orbit coupling, which hardly changes the ground state's gap.", "A DX centre isn't ruled out, since the search has missed that deep state of charge −1 in other such donors. Only the nearest neighbours are listed, so longer bonds may be left out.", "A shallow level's depth isn't the hybrid's own, since the model takes its mass and permittivity from the study in r²SCAN.", "The remaining notes are on the crystal's structure and ground state.", "r²SCAN puts Cu's and Ag's filled d levels too high, so such a compound's gap is typically 0.6 to 1.1 eV too narrow, and can close."], "values": {"host_band_gap_eV": 1.64, "stable_charges": [1, 0], "further_charges_may_be_stable": true, "transition_levels": [{"charges": "+1/0", "above_valence_band_eV": 1.62, "below_conduction_band_eV": 0.02, "kind": "shallow donor"}]}, "structure": {"cell": {"a": 7.609, "b": 6.447, "c": 6.266}, "sites": [["Cu", "4b", 0.2489, 0.1734, 0], ["Hg", "2a", 0, 0.3478, 0.4948], ["Si", "2a", 0, 0.6813, 0.0055], ["S", "2a", 0, 0.3576, 0.0893], ["S", "2a", 0, 0.7116, 0.6647], ["S", "4b", 0.2228, 0.8407, 0.1362]], "relaxed_in": "r²SCAN", "starting_structure": "a calculated one from the Materials Project"}, "ground_state": {"method": "r²SCAN", "program": "our DFT code", "energy_above_hull_meV_per_atom": 0, "magnetic_order": "none"}, "notes_on_the_results": {"notes": ["As the Fermi level rises through the gap, the defect's charge goes from +1 to 0. (+1/0) is shallow: no deeper state of its electron was found, and a hydrogen-like model with a calculated band mass of 0.22 free-electron masses binds it by roughly 0.02 eV. No negative state was found to be stable in the gap (though the crossing (+1/−1) lies only 0.09 eV inside the conduction band).", "Counting from the valence-band top, the study from r²SCAN's energies, in the same gap, has (+1/0) shallow, about 0.02 eV from the conduction-band bottom by a hydrogen-like model.", "At a charge of +1, it has 4 S at 2.10 Å, where Si had 4 S at 2.15 Å."]}, "run_times": {"this_property": ["Our DFT code, r²SCAN single point (16 atoms, 36 k-points): 13 s on 4 vCPUs (AMD EPYC).", "Our DFT code, HSE06 single point with band energies (16 atoms, 54 k-points, bands at 2 k-points): 2.4 min on 16 vCPUs (AMD EPYC).", "Our DFT code, r²SCAN single point with band energies (16 atoms, 64 k-points, bands at 4 k-points): 13 s on 4 vCPUs (AMD EPYC).", "Our DFT code, r²SCAN DFPT Γ-point phonons, permittivity and Born charges with their ground state (16 atoms, 120 k-points, 504-point k-mesh for the density and further k-points of its own for the field's response): 3.1 min on 16 vCPUs (AMD EPYC).", "pydefect, finite-size charge corrections, 22 runs: 2 to 3 s each on 4 vCPUs, summing to 49 s.", "Its runs, timed or not, include those on the perfect crystal, and the semilocal search for the defect's structures."]}}